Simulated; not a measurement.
{"material": "amorphous SiO₂/largely crystalline HfO₂ with an oxide layer of 50% Lu and 50% Ti", "family": "dipole layers between amorphous silica and largely crystalline hafnia", "design": {"dopant": "Lu", "codopant": "Ti", "share": 50}, "added_cations_1e14_per_cm2": {"Lu": 3.63, "Ti": 3.63}, "method": "Learned potentials made this structure. NEP89 quenched the two films, and PET-MAD relaxed them, and then, with every mass set to 25 u, melted the middle of the stack at 5000 K, held it at 3200 K for 4.5 ps, cooled it to 1400 K in 9 ps and then to 100 K, and relaxed it. r²SCAN at 500 eV (PAW, Γ point, dipole correction) then relaxed it for up to 12 steps, towards 0.12 eV/Å. Atoms tagged 0 stayed where the potentials put them, and those tagged 2 moved as one body. The undoped stacks' and crystalline oxides' values were calculated beforehand in the DFT code, with the same PAW files. A threshold shift is the vacuum step of a blank, which is the same stack with a layer of HfO₂, less this stack's.", "check_against_measurements": "This method missed its check: for six elements, differences between mean shifts were 0.32 V off, where 0.25 was allowed and predicting no change gives 0.44. That supports a large change's direction, and not its size. The other quantities are unchecked. No measured shift was compared for Lu. Measured with Ti alone, in other stacks: about +0.25 V for 1 nm of its oxide (Maeng et al., Applied Physics Letters 96, 082905, 2010).", "limits": "There is no silicon channel, gate metal or fixed charge, and the layer was put at the interface by hand. The potentials have no explicit long-range electrostatics. PET-MAD's energies favour large dipoles more than r²SCAN's do, so it probably exaggerates differences between layers. The slab's free faces can set its gap. The melt's height is fixed by an assumed volume for each oxide, which the added thickness mostly repeats.", "note": "This is one small glass. Its step scatters from glass to glass by 0.6 to 1.2 V, depending on the layer, so only the mean of many is a prediction. A state's shares are as the DFT code divides it among the atoms, and another division would give other shares.", "zero_of_the_shifts": "The blank only adds HfO₂ to HfO₂, which should shift nothing, yet its vacuum step lies 0.26 ± 0.05 V from that of the stack with no layer, for an unknown cause. So the zero of these shifts is unsure by about that much, and those from the blank were mostly more negative than the measured ones. This layer's mean shift is negative from the blank and positive from the stack with no layer, so the calculation doesn't show which way it moves a threshold.", "threshold_shift_of_all_cells_V": {"mean": -0.128, "standard_error": 0.069, "cells": 127, "mean_from_the_stack_with_no_layer": 0.135}, "r2SCAN": {"vacuum_step_hafnia_less_silica_eV": -1.069, "slab_gap_eV": 3.073, "highest_filled_state_shares": {"O": 0.96, "Si": 0.0, "Hf": 0.04, "Lu": 0.0, "Ti": 0.0}, "lowest_empty_state_shares": {"O": 0.23, "Si": 0.0, "Hf": 0.02, "Lu": 0.03, "Ti": 0.72}, "threshold_shift_V": 0.335, "largest_force_left_eV_per_angstrom": 0.102, "dopants": {"Lu": {"effective_coordination_number": 5.45, "oxygen_bond_angstrom": 2.216, "share_of_its_oxygens_on_Si": 0.33, "share_of_its_oxygens_on_Hf": 0.67}, "Ti": {"effective_coordination_number": 4.29, "oxygen_bond_angstrom": 1.882, "share_of_its_oxygens_on_Si": 0.37, "share_of_its_oxygens_on_Hf": 0.53}}, "Si_O_Si_bridges": 41, "oxygens_on_one_Si": 14, "O_O_bonds": 0}, "structure_from_the_learned_potentials": {"cell_angstrom": [10.5, 10.5, 29.0], "elements": "O O Si O O O O O O O Si O O O Si Si O O Si Si O O Si Si O O Si O Si Si O Si Si Si Si Si O Si Si O Si O Si O O O O O Si O O O O O O Si O O O O O O O Si O O Si O O O O O O Hf Hf Hf O O O Hf O O O O O Hf O O O Hf Hf Hf O O O Hf O O O O O Hf O O O O O O O Hf O O O O Hf O Hf O O Hf Hf O O O Hf O O O O O Hf O Hf Hf Hf Hf O Hf O O O Hf O Hf O Lu Lu O Ti Ti O O O O O O O O Ti Lu O Lu O O O Ti", "tags": "1010001011010010111101101000001110001111111110101111000010000010000101112211222121112211111212222121121221212212111112122111222222211112111222211111111111111111111111", "positions_angstrom": [[8.554, 8.651, 10.216], [10.096, 2.97, 6.206], [0.246, 0.494, 11.143], [10.276, 7.886, 8.33], [8.275, 9.634, 7.686], [0.673, 5.413, 7.448], [8.376, 5.668, 10.587], [6.567, 9.819, 5.541], [1.21, 6.178, 9.839], [9.811, 1.424, 10.228], [7.968, 6.648, 6.555], [10.45, 0.769, 17.693], [10.433, 0.871, 7.751], [6.603, 4.826, 8.547], [4.71, 7.638, 10.803], [10.237, 1.318, 6.196], [4.182, 0.402, 13.3], [9.577, 5.382, 13.329], [6.724, 3.294, 11.753], [2.36, 5.523, 10.809], [8.426, 7.992, 5.7], [0.013, 8.304, 14.704], [4.053, 9.272, 13.281], [3.906, 7.888, 8.105], [3.574, 6.53, 11.126], [9.047, 0.356, 5.572], [1.273, 0.52, 8.582], [5.052, 3.951, 6.726], [8.095, 9.594, 6.073], [8.754, 8.41, 8.638], [5.995, 4.576, 11.108], [8.883, 8.25, 14.5], [3.111, 2.638, 9.802], [2.573, 0.771, 6.042], [4.541, 2.48, 7.177], [5.128, 10.182, 6.207], [0.977, 1.294, 12.365], [0.222, 1.611, 13.769], [9.266, 8.498, 11.674], [8.55, 6.905, 15.375], [6.831, 5.534, 10.061], [8.322, 8.189, 12.966], [4.204, 1.848, 12.561], [2.911, 4.207, 10.084], [1.564, 5.337, 12.203], [2.347, 10.496, 7.478], [4.817, 0.412, 16.786], [4.578, 6.407, 7.957], [9.377, 2.975, 10.089], [10.316, 3.783, 11.101], [6.089, 6.966, 10.311], [7.849, 2.905, 10.655], [7.896, 7.128, 8.124], [5.435, 1.147, 6.888], [3.135, 2.264, 6.38], [9.962, 4.317, 7.169], [4.912, 8.635, 12.049], [4.354, 2.448, 8.783], [2.32, 7.533, 7.867], [6.473, 6.124, 6.198], [8.878, 5.3, 6.445], [1.109, 0.936, 5.361], [4.126, 8.513, 9.569], [0.96, 6.769, 8.342], [9.624, 3.639, 8.615], [4.681, 8.892, 7.092], [5.628, 5.337, 7.349], [1.818, 1.986, 9.1], [3.78, 10.468, 5.282], [9.891, 9.939, 11.988], [3.322, 1.896, 11.218], [1.107, 10.192, 9.976], [5.736, 5.671, 21.707], [6.991, 2.169, 23.288], [4.509, 6.735, 15.768], [6.109, 2.117, 19.526], [8.459, 5.673, 21.893], [5.737, 2.17, 21.706], [5.699, 0.42, 23.663], [6.164, 9.732, 15.882], [5.697, 7.426, 23.663], [2.384, 5.805, 18.667], [3.764, 2.901, 13.756], [4.493, 7.369, 20.103], [0.444, 3.922, 23.655], [9.575, 7.421, 22.181], [5.028, 2.723, 17.894], [8.776, 5.658, 17.568], [7.801, 1.928, 18.183], [1.064, 1.989, 16.417], [8.688, 0.085, 18.501], [6.993, 9.168, 23.288], [9.82, 0.528, 20.093], [3.211, 2.172, 21.902], [5.739, 9.166, 21.705], [9.574, 3.921, 22.18], [0.445, 0.421, 23.655], [4.517, 8.898, 18.212], [8.461, 9.17, 21.894], [4.457, 4.072, 19.984], [7.084, 7.339, 19.259], [4.323, 7.424, 22.193], [2.927, 7.523, 16.593], [8.14, 7.419, 23.711], [2.886, 3.921, 23.715], [4.836, 5.9, 17.92], [5.698, 3.924, 23.663], [9.706, 3.641, 19.986], [8.138, 3.921, 23.707], [1.736, 9.17, 23.288], [7.117, 0.278, 19.908], [0.444, 7.421, 23.655], [0.345, 0.577, 15.018], [1.321, 5.476, 15.182], [5.856, 5.719, 19.666], [0.117, 3.286, 17.693], [0.465, 2.1, 19.554], [0.487, 5.665, 21.699], [7.036, 4.069, 19.45], [1.737, 5.669, 23.287], [6.992, 5.671, 23.288], [4.827, 8.758, 14.648], [7.058, 9.496, 17.768], [8.48, 3.415, 15.909], [9.574, 0.422, 22.182], [3.209, 9.174, 21.902], [2.885, 0.422, 23.717], [3.21, 5.673, 21.901], [0.484, 2.169, 21.7], [8.14, 0.42, 23.71], [4.325, 0.422, 22.194], [2.313, 1.955, 18.825], [8.009, 7.51, 17.333], [3.356, 0.129, 18.238], [5.918, 9.114, 19.597], [4.325, 3.924, 22.191], [6.513, 1.292, 15.069], [3.555, 4.246, 18.085], [3.496, 6.082, 14.078], [0.486, 9.166, 21.7], [8.457, 2.17, 21.894], [1.738, 2.171, 23.287], [2.883, 7.421, 23.716], [8.699, 3.788, 18.22], [2.024, 9.04, 18.524], [1.458, 7.103, 13.522], [0.797, 9.357, 16.527], [8.099, 9.434, 15.281], [2.747, 4.468, 14.664], [3.106, 7.486, 18.498], [7.191, 3.643, 13.289], [2.542, 8.824, 13.298], [2.662, 3.233, 16.4], [9.13, 1.762, 13.498], [9.535, 8.756, 17.726], [6.238, 7.62, 16.306], [0.812, 2.96, 14.534], [4.342, 4.669, 15.878], [9.96, 5.49, 11.643], [4.685, 2.278, 15.807], [10.457, 7.412, 11.754], [9.733, 5.109, 15.387], [5.713, 2.063, 12.014], [2.333, 0.415, 16.524], [4.603, 0.492, 19.905], [7.822, 2.456, 14.502]]}, "structure_after_r2SCAN": {"cell_angstrom": [10.5, 10.5, 29.0], "elements": "O O Si O O O O O O O Si O O O Si Si O O Si Si O O Si Si O O Si O Si Si O Si Si Si Si Si O Si Si O Si O Si O O O O O Si O O O O O O Si O O O O O O O Si O O Si O O O O O O Hf Hf Hf O O O Hf O O O O O Hf O O O Hf Hf Hf O O O Hf O O O O O Hf O O O O O O O Hf O O O O Hf O Hf O O Hf Hf O O O Hf O O O O O Hf O Hf Hf Hf Hf O Hf O O O Hf O Hf O Lu Lu O Ti Ti O O O O O O O O Ti Lu O Lu O O O Ti", "tags": "1010001011010010111101101000001110001111111110101111000010000010000101112211222121112211111212222121121221212212111112122111222222211112111222211111111111111111111111", "positions_angstrom": [[8.54, 8.651, 10.205], [10.096, 2.97, 6.206], [0.237, 0.474, 11.121], [10.276, 7.886, 8.33], [8.275, 9.634, 7.686], [0.673, 5.413, 7.448], [8.355, 5.653, 10.583], [6.567, 9.819, 5.541], [1.208, 6.172, 9.833], [9.792, 1.405, 10.216], [7.968, 6.648, 6.555], [10.38, 0.805, 17.579], [10.433, 0.871, 7.751], [6.603, 4.826, 8.547], [4.707, 7.641, 10.788], [10.237, 1.318, 6.196], [4.181, 0.412, 13.282], [9.544, 5.343, 13.314], [6.694, 3.278, 11.706], [2.354, 5.516, 10.798], [8.426, 7.992, 5.7], [-0.028, 8.295, 14.636], [4.022, 9.284, 13.225], [3.906, 7.888, 8.105], [3.568, 6.531, 11.093], [9.047, 0.356, 5.572], [1.273, 0.52, 8.582], [5.052, 3.951, 6.726], [8.095, 9.594, 6.073], [8.754, 8.41, 8.638], [5.96, 4.559, 11.07], [8.842, 8.231, 14.44], [3.097, 2.629, 9.781], [2.573, 0.771, 6.042], [4.541, 2.48, 7.177], [5.128, 10.182, 6.207], [0.978, 1.287, 12.322], [0.175, 1.632, 13.686], [9.256, 8.486, 11.651], [8.52, 6.888, 15.306], [6.813, 5.529, 10.055], [8.283, 8.172, 12.913], [4.199, 1.831, 12.493], [2.905, 4.192, 10.093], [1.558, 5.33, 12.194], [2.347, 10.496, 7.478], [4.765, 0.449, 16.671], [4.578, 6.407, 7.957], [9.372, 2.961, 10.078], [10.319, 3.764, 11.091], [6.088, 6.966, 10.308], [7.842, 2.906, 10.633], [7.896, 7.128, 8.124], [5.435, 1.147, 6.888], [3.135, 2.264, 6.38], [9.962, 4.317, 7.169], [4.913, 8.648, 12.022], [4.354, 2.448, 8.783], [2.32, 7.533, 7.867], [6.473, 6.124, 6.198], [8.878, 5.3, 6.445], [1.109, 0.936, 5.361], [4.128, 8.522, 9.56], [0.96, 6.769, 8.342], [9.624, 3.639, 8.615], [4.681, 8.892, 7.092], [5.628, 5.337, 7.349], [1.798, 1.996, 9.077], [3.78, 10.468, 5.282], [9.893, 9.918, 11.973], [3.303, 1.838, 11.167], [1.111, 10.181, 9.964], [5.674, 5.696, 21.57], [6.929, 2.194, 23.152], [4.486, 6.759, 15.673], [6.066, 2.139, 19.402], [8.397, 5.699, 21.757], [5.675, 2.195, 21.57], [5.637, 0.446, 23.527], [6.119, 9.744, 15.803], [5.635, 7.451, 23.526], [2.313, 5.805, 18.524], [3.768, 2.924, 13.644], [4.423, 7.392, 19.966], [0.382, 3.947, 23.518], [9.513, 7.447, 22.045], [5.018, 2.779, 17.761], [8.744, 5.685, 17.49], [7.757, 1.958, 18.084], [1.03, 2.014, 16.316], [8.63, 0.116, 18.4], [6.931, 9.193, 23.152], [9.765, 0.568, 19.97], [3.149, 2.198, 21.766], [5.677, 9.192, 21.568], [9.512, 3.947, 22.044], [0.383, 0.446, 23.519], [4.461, 8.898, 18.056], [8.399, 9.196, 21.758], [4.379, 4.105, 19.848], [7.005, 7.354, 19.143], [4.261, 7.45, 22.056], [2.865, 7.523, 16.45], [8.078, 7.445, 23.575], [2.824, 3.947, 23.578], [4.757, 5.93, 17.788], [5.636, 3.949, 23.527], [9.659, 3.665, 19.869], [8.076, 3.947, 23.57], [1.674, 9.196, 23.152], [7.06, 0.298, 19.801], [0.382, 7.447, 23.519], [0.244, 0.6, 14.941], [1.329, 5.481, 15.105], [5.777, 5.744, 19.538], [0.07, 3.33, 17.57], [0.417, 2.13, 19.419], [0.425, 5.691, 21.562], [6.975, 4.1, 19.342], [1.675, 5.695, 23.15], [6.93, 5.697, 23.151], [4.763, 8.758, 14.598], [6.994, 9.524, 17.669], [8.443, 3.436, 15.827], [9.512, 0.448, 22.046], [3.147, 9.199, 21.766], [2.823, 0.448, 23.581], [3.148, 5.698, 21.764], [0.422, 2.195, 21.564], [8.078, 0.446, 23.573], [4.263, 0.448, 22.057], [2.254, 1.972, 18.664], [7.965, 7.527, 17.244], [3.301, 0.122, 18.099], [5.85, 9.135, 19.462], [4.263, 3.949, 22.055], [6.526, 1.286, 14.998], [3.499, 4.248, 17.954], [3.491, 6.116, 13.977], [0.424, 9.192, 21.564], [8.395, 2.196, 21.758], [1.676, 2.196, 23.15], [2.821, 7.447, 23.579], [8.638, 3.821, 18.131], [1.964, 9.04, 18.39], [1.448, 7.12, 13.477], [0.702, 9.397, 16.441], [8.064, 9.415, 15.224], [2.757, 4.49, 14.55], [3.035, 7.48, 18.344], [7.112, 3.653, 13.248], [2.508, 8.852, 13.186], [2.655, 3.224, 16.265], [9.097, 1.808, 13.359], [9.474, 8.784, 17.656], [6.208, 7.629, 16.22], [0.773, 2.971, 14.448], [4.326, 4.685, 15.752], [9.931, 5.464, 11.634], [4.696, 2.306, 15.682], [10.44, 7.389, 11.737], [9.747, 5.11, 15.376], [5.707, 2.024, 11.935], [2.268, 0.42, 16.405], [4.548, 0.509, 19.75], [7.81, 2.47, 14.423]]}, "run_times": ["melt and quench of 2 cells with the learned potential PET-MAD, 64 runs (166 atoms): 2,174 to 5,168 s each on 4 vCPUs (AMD EPYC, Intel Xeon).", "r²SCAN relaxation, 128 runs (166 atoms): 127 to 1,199 s each on 16 vCPUs (AMD EPYC, Intel Xeon).", "HSE06 single point, 3 runs (166 atoms): 508 to 997 s each on 16 vCPUs (AMD EPYC, Intel Xeon)."]}